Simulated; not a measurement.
{"formula": "BiAm3O3", "space_group": "C2/m", "property": "Bader charges", "method": {"name": "r²SCAN, with Bader's analysis of the density", "program": "our DFT code", "known_error": "In our tests on over 100 crystals, our DFT code's and VASP's mean charges of an element differed by 0.01 e in the median, and by about 0.3 e at most, in perchlorates, where our DFT code's match a calculation with all the electrons."}, "notes": ["Sites are numbered by element in the order of the structure's list, and are given only where an element's atoms differ by 0.05 e or more.", "A Bader charge is not an oxidation state: in a salt it's usually smaller, and in an alloy it also counts how the atoms share the space.", "Our own script averages the atoms' charges, and gives any maximum of the density on a bond between two like atoms of a non-metal or metalloid to those atoms.", "Electrons between the atoms, as in an electride, count as an atom's unless the density has a maximum there.", "The values leave out spin–orbit coupling.", "The remaining notes are on the crystal's structure and ground state.", "Nearly all the compounds of Am from which the hull is built are copies of like elements' compounds, so a missing competing phase is likelier than usual.", "A partly filled 5f shell has several states in r²SCAN, and a calculation can end in one that is up to 0.1 eV per atom above the lowest, with another gap and another ranking of the magnetic orders. In our tests, r²SCAN's volumes for metals with moments on americium ran from 4 to 15% too large. In our tests against measurement, r²SCAN bound trivalent americium too weakly, by about 0.8 eV for each Am atom, and tetravalent by 0.4. So it can make americium divalent where it really isn't.", "The ground state's moments on americium are the spins alone, without the orbital moments that spin–orbit coupling brings. In trivalent americium, the usual kind, the orbital moment cancels the spin, so americium may really have no moment.", "DFT can miss strong correlation in the 5f bands of americium, so the real states at the Fermi level may be quite different.", "Without a U, r²SCAN can turn an insulating oxide or halide with moments into a metal.", "r²SCAN can give a metal moments that are too large, or that the real one lacks, and can choose the wrong order."], "structure": {"cell": {"a": 13.91, "b": 3.895, "c": 12.279, "beta": 119.42}, "sites": [["Bi", "4i", 0.1159, 0, 0.1735], ["Am", "4i", 0.1538, 0, 0.7026], ["Am", "4i", 0.3784, 0, 0.0645], ["Am", "4i", 0.3716, 0, 0.5965], ["O", "4i", 0.1708, 0, 0.5213], ["O", "4i", 0.1937, 0, 0.9047], ["O", "4i", 0.4383, 0, 0.3016]], "relaxed_in": "r²SCAN", "starting_structure": "a guess, made by putting other elements into another crystal's structure, with its cell estimated from like compounds, by learned potentials and a fit to DFT's volumes"}, "values": {"mean_charges_e": {"Bi": -1.11, "Am": 1.71, "O": -1.34}, "charges_of_unlike_sites_e": {"Am1": 1.76, "Am2": 1.69, "Am3": 1.7, "O1": -1.36, "O2": -1.31, "O3": -1.36}, "mean_basin_volumes_Å3": {"Bi": 39.6, "Am": 20.9, "O": 14.2}}, "ground_state": {"method": "r²SCAN", "program": "our DFT code", "energy_above_hull_meV_per_atom": 0, "magnetic_order": "ferromagnetic"}, "notes_on_the_results": {"notes": ["The remaining notes are on the crystal's structure and ground state.", "Spin–orbit coupling takes the ground state's density of states at the Fermi level from 0.62 to 0.76 per eV per atom."]}, "run_times": {"this_property": ["Our DFT code, r²SCAN single point with Bader charges (14 atoms, 384 k-points, spin-polarised): 1.9 min on 16 vCPUs (AMD EPYC)."]}}